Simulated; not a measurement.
{"material": "amorphous TiO₂", "defect": "Ce in place of Ti", "method": "These results are calculated by density functional theory, in the hybrid HSE06 unless a key names another functional. The film is modelled by 6 periodic cells, with no surface, which were chosen from 8 for a low energy and a wide gap. First the learned potential PET-MAD-S 1.6 quenched them from the melt at about 50 K/ps, with springs to keep hot anions from pairing. r²SCAN then aged each by keeping whichever of over 100 local disturbances lowered it, and r²SCAN+rVV10 relaxed it to zero stress. Plain r²SCAN then relaxed its atoms once more. Each site is a random Ti atom of a cell. The film only relaxes about the defect, and isn't melted or annealed with it, so an impurity that was there during growth may be bonded otherwise. Our plane-wave PAW DFT code relaxed each charge at fixed volume and spin, first in r²SCAN (500 eV) from distorted starts and from the neighbouring charges' structures, and then in HSE06 (450 eV) from the best of those, at Γ. Spin–orbit coupling and zero-point motion are left out. Charged cells have Kumagai and Oba's correction, and vertical levels that of Gake et al., both in our own code, with the film's dielectric constants from perturbation theory in r²SCAN, at Γ in one to three of its cells.", "known_error": "In our tests, mostly on vacancies, H and main-group guests in oxides and nitrides, a site's thermodynamic level in HSE06 moved by 0.05 eV in VASP at the same structures (root mean square), by 0.2 in a cell four times as large, and by 0.2 with 60% more starts, which moved a mean of six sites by 0.1. Most hardly moved, and a few by 1 eV or more. Those starts moved HSE06's vertical levels by 0.4 eV, and formation energies in both HSE06 and r²SCAN by 0.2, apart from two sites in Si₃N₄. Where we compared them, HSE06's gaps of such cells lay from about 1.5 eV under measured ones (SiO₂ and AlN) to about 1 over (Nb₂O₅), so whether a level near an edge is in a real film's gap isn't settled.", "check_against_measurements": "In HSE06, eleven vertical levels in amorphous oxides were 0.9 eV from measured absorption, photoemission and detrapping energies (root mean square), which misses our bar of 0.6, though an absorption also has the attraction that these leave out. The error in a change was 1.2 eV, against 2.1 for predicting none. HSE06's thermodynamic levels in two silicate glasses failed against redox potentials in melts: under 80% of pairs were in order, and changes were worse than predicting none. A melt compensates each charge and these cells don't, and the errors follow the defect's charge, by about 1 eV for each unit.", "definitions": "A level is the Fermi level at which two relaxed charges are equal in energy, whatever barrier lies between them. A vertical level keeps the atoms of its first charge, and has no attraction between electron and hole. Each method's edges are its own highest filled and lowest empty levels of the same cell with nothing added. They can be tail states, and they and the film's own traps can lie on the miscoordinated atoms that a fast quench leaves. U is the level at which a charge gains an electron less that at which it loses one. It is given only at sites where every carrier is on or beside the defect, and the spin on the Ce changes in both steps with no bond between anions made or broken, so its mean needn't be the difference of the mean levels. A carrier counts as spread if under about half of it lies in a sphere of 15 atoms' volume. So small a cell can't hold a shallow, hydrogen-like state. A state with no unpaired electron is spin-restricted. Each method has its own state of each charge, which is the lowest that it found, except that one with a spread carrier has to be 0.7 eV lower to count, and one with a carrier trapped elsewhere 0.5 eV. Charges that weren't tried can be lower, as the film itself can trap further carriers. A bond is any contact within 0.45 Å of the covalent radii's sum that no third atom bridges at over 80°. Formation energies have the Fermi level at the method's own valence edge, and exchange atoms with fcc Ce and ω-Ti. They leave out what the glass itself gained, where undoing the defect shows a gain. If the Ce held all the change, its formal valence would be the charge plus 4. An atom's spin or share is that in its Voronoi cell.", "charges_tried": ["+1", "0", "−1"], "site": "1 of 6", "place_angstrom": [8.76, 10.77, 7.73], "bonds_of_the_Ti_that_was_there_in_r2scan": "O at 1.91, O at 1.94, O at 1.94, O at 2.02, O at 2.03, O at 2.10 Å", "the_host_cells_atoms_by_number_of_bonds_in_r2scan": {"O": {"2": 14, "3": 55, "4": 3}, "Ti": {"4": 1, "5": 11, "6": 22, "7": 2}}, "structure_before_relaxing_made_from_the_r2scan_host": {"lattice_angstrom": [[10.664, 0.099, 0.021], [0.099, 10.546, 0.112], [0.021, 0.118, 11.075]], "positions_angstrom": {"O1": [8.8, 3.4, 10.56], "O2": [9.72, 7.33, 10.16], "O3": [4.75, 6.49, 8.78], "O4": [3.1, 1.81, 10.62], "O5": [5.94, 9.86, 2.09], "O6": [5.13, 2.06, 8.07], "O7": [6.82, 10.5, 8.27], "O8": [3.29, 4.92, 2.75], "O9": [7.16, 10.32, 5.16], "O10": [10.29, 5.09, 1.02], "O11": [1.79, 2.48, 8.04], "O12": [2.86, 7.14, 7.31], "O13": [4.77, 0.85, 5.67], "O14": [10.26, 10.37, 5.11], "O15": [7.7, 7.9, 4.35], "O16": [4.46, 7.49, 2.28], "O17": [3.17, 9.18, 0.49], "O18": [6.52, 1.99, 11.0], "O19": [8.03, 10.03, 11.21], "O20": [10.56, 7.24, 7.83], "O21": [1.97, 7.42, 9.89], "O22": [2.68, 9.36, 2.98], "O23": [3.44, 0.05, 8.22], "O24": [3.84, 6.53, 4.94], "O25": [1.55, 10.35, 9.68], "O26": [4.18, 1.03, 3.21], "O27": [5.15, 9.0, 4.48], "O28": [8.65, 10.0, 3.05], "O29": [1.54, 6.83, 1.8], "O30": [9.84, 3.79, 7.91], "O31": [1.67, 1.27, 3.7], "O32": [7.6, 3.96, 4.65], "O33": [9.68, 2.14, 3.57], "O34": [9.09, 7.87, 1.73], "O35": [2.23, 4.7, 11.14], "O36": [9.08, 6.11, 3.54], "O37": [8.79, 5.57, 6.03], "O38": [9.51, 9.46, 8.94], "O39": [1.17, 9.17, 7.6], "O40": [0.3, 9.16, 2.86], "O41": [4.83, 3.27, 4.34], "O42": [8.1, 3.45, 1.87], "O43": [4.47, 4.78, 6.66], "O44": [0.3, 9.07, 0.34], "O45": [8.47, 1.62, 6.17], "O46": [6.2, 7.94, 11.08], "O47": [2.41, 3.32, 5.16], "O48": [3.74, 4.14, 9.2], "O49": [6.92, 1.63, 3.42], "O50": [5.19, 10.28, 10.47], "O51": [0.47, 2.68, 10.43], "O52": [5.61, 3.86, 1.54], "O53": [7.49, 5.64, 0.33], "O54": [6.21, 4.44, 9.73], "O55": [10.56, 7.53, 4.98], "O56": [2.18, 8.62, 5.2], "O57": [6.32, 6.72, 5.97], "O58": [9.71, 1.13, 1.04], "O59": [5.24, 8.75, 7.02], "O60": [1.5, 4.92, 8.7], "O61": [6.12, 5.5, 3.34], "O62": [4.41, 6.05, 11.19], "O63": [0.78, 4.79, 3.56], "O64": [0.85, 3.05, 1.94], "O65": [8.29, 8.88, 6.92], "O66": [8.31, 1.38, 9.09], "O67": [10.45, 3.67, 5.52], "O68": [1.2, 5.61, 6.14], "O69": [10.38, 1.09, 7.86], "O70": [7.39, 6.85, 8.74], "O71": [2.15, 0.57, 5.9], "O72": [7.06, 3.81, 7.34], "Ti73": [9.82, 2.92, 1.1], "Ti74": [3.1, 5.91, 9.79], "Ti75": [6.64, 3.42, 3.13], "Ti76": [5.33, 3.8, 8.12], "Ti77": [3.32, 10.65, 10.24], "Ti78": [4.73, 5.55, 1.94], "Ti79": [8.93, 7.76, 8.34], "Ti80": [7.44, 5.97, 4.61], "Ti81": [0.98, 4.05, 7.27], "Ti82": [3.41, 1.68, 4.71], "Ti83": [3.72, 8.1, 3.95], "Ti84": [9.38, 8.11, 3.58], "Ti85": [5.81, 10.7, 3.7], "Ti86": [1.64, 8.59, 1.57], "Ti87": [0.62, 2.85, 3.87], "Ti88": [0.65, 8.61, 9.5], "Ti89": [4.6, 6.89, 6.95], "Ti90": [1.29, 10.05, 4.34], "Ti91": [9.83, 2.5, 9.2], "Ti92": [6.24, 6.41, 10.04], "Ti93": [1.54, 0.41, 7.6], "Ti94": [1.39, 4.95, 1.73], "Ti95": [1.28, 7.54, 6.52], "Ti96": [9.12, 6.42, 0.58], "Ti97": [3.77, 4.58, 4.9], "Ti98": [5.05, 0.29, 7.38], "Ti99": [10.35, 5.62, 4.93], "Ti100": [9.4, 9.91, 1.3], "Ti101": [5.06, 8.83, 0.93], "Ti102": [8.68, 0.77, 4.37], "Ti103": [2.23, 3.2, 9.84], "Ti104": [8.46, 3.6, 6.33], "Ti105": [6.75, 8.65, 5.86], "Ti106": [7.0, 3.58, 0.18], "Ti107": [6.84, 0.49, 10.09], "Ce108": [8.76, 10.77, 7.73]}}, "gap_in_hse06_ev": 4.27, "gap_in_r2scan_ev": 3.01, "levels": [{"charges": "+1/0", "above_valence_edge_in_hse06_ev": 1.18, "below_conduction_edge_in_hse06_ev": 3.09, "above_valence_edge_in_r2scan_ev": 0.55, "notes_on_hse06": ["Here a carrier lies mainly on the film's atoms beyond the defect's first neighbours at charge +1, in a trap that the film has anyway or that the defect made."]}, {"charges": "0/−1", "above_valence_edge_in_hse06_ev": 2.86, "below_conduction_edge_in_hse06_ev": 1.41, "above_valence_edge_in_r2scan_ev": 2.39}], "vertical_levels": [{"from_charge": "0", "to_charge": "−1", "above_valence_edge_in_hse06_ev": 3.8, "below_conduction_edge_in_hse06_ev": 0.47}, {"from_charge": "−1", "to_charge": "0", "above_valence_edge_in_hse06_ev": 1.92, "below_conduction_edge_in_hse06_ev": 2.35}], "states_in_hse06": [{"charge": "+1", "unpaired_electrons": 1, "carriers": "some trapped elsewhere in the film", "lowest_of_the_charges_tried_at_fermi_levels": "below 1.18 eV", "formation_energy_in_r2scan_ev": -2.07, "correction_included_in_hse06_ev": 0.2, "bonds_of_the_added_Ce": "O at 2.15, O at 2.25, O at 2.28, O at 2.29, O at 2.32, O at 2.40, O at 2.58, O at 2.64, O at 2.92 Å", "atoms_with_most_spin": [{"atom": "O48", "spin": 0.53, "from_the_added_atom_angstrom": 6.9, "bonds": "Ti at 1.96, Ti at 2.03, Ti at 2.06 Å"}, {"atom": "O60", "spin": 0.47, "from_the_added_atom_angstrom": 6.3, "bonds": "Ti at 2.00, Ti at 2.03, Ti at 2.12 Å"}], "other_minima": [{"uncorrected_energy_over_this_in_hse06_ev": 0.37, "unpaired_electrons": 1}, {"uncorrected_energy_over_this_in_hse06_ev": 0.64, "unpaired_electrons": 1, "carriers": "on or beside the defect"}], "unpaired_electrons_tried_in_either_method": [1], "starts": {"HSE06": 4, "r²SCAN": 9}, "largest_force_ev_per_angstrom": 0.036, "relaxed_positions_of_atoms_that_moved_over_0.15_angstrom": {"O2": [9.58, 6.98, 10.28], "O9": [7.34, 10.26, 5.32], "O10": [10.24, 5.01, 1.14], "O12": [2.86, 7.28, 7.25], "O20": [10.7, 7.22, 7.99], "O30": [9.98, 3.83, 7.85], "O33": [9.71, 2.21, 3.38], "O38": [9.5, 9.21, 9.09], "O39": [0.97, 9.28, 7.5], "O45": [8.55, 1.83, 5.91], "O47": [2.44, 3.36, 5.32], "O53": [7.35, 5.59, 0.41], "O60": [1.83, 4.87, 8.6], "O65": [8.29, 8.45, 6.97], "O69": [10.55, 1.22, 7.93], "O70": [7.35, 6.72, 8.81], "Ti79": [8.99, 7.52, 8.52], "Ti81": [1.08, 3.9, 7.02], "Ti96": [9.01, 6.3, 0.75], "Ti102": [8.63, 0.86, 4.18], "Ce108": [8.98, 10.6, 7.36]}}, {"charge": "0", "unpaired_electrons": 0, "lowest_of_the_charges_tried_at_fermi_levels": "above 1.18 eV and below 2.86 eV", "formation_energy_in_r2scan_ev": -1.51, "bonds_of_the_added_Ce": "O at 2.16, O at 2.23, O at 2.27, O at 2.28, O at 2.31, O at 2.39, O at 2.58, O at 2.64, O at 3.02 Å", "unpaired_electrons_tried_in_either_method": [0], "starts": {"HSE06": 1, "r²SCAN": 7}, "largest_force_ev_per_angstrom": 0.027, "relaxed_positions_of_atoms_that_moved_over_0.15_angstrom": {"O2": [9.64, 7.02, 10.27], "O9": [7.31, 10.27, 5.32], "O11": [1.91, 2.56, 7.99], "O20": [10.68, 7.24, 7.94], "O33": [9.73, 2.2, 3.4], "O38": [9.51, 9.24, 9.07], "O39": [1.03, 9.28, 7.51], "O45": [8.52, 1.84, 5.92], "O65": [8.27, 8.48, 6.97], "O69": [10.55, 1.22, 7.93], "Ti79": [9.0, 7.56, 8.5], "Ti96": [9.05, 6.32, 0.72], "Ti102": [8.66, 0.89, 4.18], "Ce108": [8.95, 10.63, 7.36]}}, {"charge": "−1", "unpaired_electrons": 1, "carriers": "on or beside the defect", "lowest_of_the_charges_tried_at_fermi_levels": "above 2.86 eV", "formation_energy_in_r2scan_ev": 0.88, "correction_included_in_hse06_ev": -0.14, "bonds_of_the_added_Ce": "O at 2.29, O at 2.35, O at 2.36, O at 2.40, O at 2.43, O at 2.50, O at 2.59, O at 2.65, O at 2.91 Å", "atoms_with_most_spin": [{"atom": "Ce108", "spin": 0.98}], "unpaired_electrons_tried_in_either_method": [1], "starts": {"HSE06": 1, "r²SCAN": 7}, "largest_force_ev_per_angstrom": 0.038, "relaxed_positions_of_atoms_that_moved_over_0.15_angstrom": {"O2": [9.58, 6.85, 10.28], "O9": [7.31, 10.24, 5.3], "O10": [10.26, 4.96, 1.18], "O11": [1.97, 2.6, 7.97], "O20": [10.7, 7.24, 7.96], "O33": [9.74, 2.23, 3.36], "O38": [9.52, 9.13, 9.17], "O39": [0.99, 9.31, 7.5], "O45": [8.52, 1.89, 5.82], "O53": [7.34, 5.6, 0.46], "O65": [8.23, 8.36, 6.99], "O69": [10.62, 1.3, 7.99], "O70": [7.35, 6.72, 8.84], "Ti73": [9.82, 2.87, 1.24], "Ti79": [9.0, 7.5, 8.54], "Ti96": [9.02, 6.26, 0.77], "Ti102": [8.66, 0.93, 4.17], "Ce108": [8.99, 10.57, 7.32]}}]}